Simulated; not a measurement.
{"formula": "Ca4AsPO", "space_group": "I4mm", "property": "elastic stiffness", "method": {"name": "r²SCAN, from the stresses under strains of about 1% with the atoms relaxed, at 0 K", "program": "dft", "known_error": "In our tests of r²SCAN on semiconductors and insulators without moments, the bulk modulus was typically 6% from the measured one (167 crystals), and the shear modulus 4%, mostly too high (57)."}, "notes": ["The constants are the independent ones, in Voigt's notation, with x along a and y in the plane of a and b.", "The first three moduli are a polycrystal's, as Hill's means of Reuss's and Voigt's bounds, and they give the sound speeds and the Debye temperature. The hydrostatic bulk modulus is a single crystal's, in the limit of zero pressure. The minimum conductivity is Cahill's estimate of what vibrations alone would carry in the same solid fully disordered, at high temperature, and isn't the crystal's.", "An elastically stable crystal can still have unstable vibrations.", "The remaining notes are on the crystal's structure and ground state.", "The gap in r²SCAN is typically 20 to 30% too narrow, by our tests."], "structure": {"cell": {"a": 4.508, "c": 15.245}, "sites": [["Ca", "2a", 0, 0, 0], ["Ca", "2a", 0, 0, 0.3455], ["Ca", "4b", 0, 0.5, 0.1679], ["As", "2a", 0, 0, 0.8071], ["P", "2a", 0, 0, 0.5342], ["O", "2a", 0, 0, 0.164]], "relaxed_in": "r²SCAN", "starting_structure": "a calculated one from the Alexandria database"}, "values": {"bulk_modulus_GPa": 63.2, "shear_modulus_GPa": 46.2, "young_modulus_GPa": 111, "poisson_ratio": 0.21, "elastically_stable": true, "elastic_constants_GPa": {"C11": 143, "C12": 22.7, "C13": 31.4, "C33": 114, "C44": 42.7, "C66": 43.0}, "density_g_per_cm3": 3.02, "hydrostatic_bulk_modulus_GPa": 63.1, "bulk_modulus_bounds_GPa": [63.1, 63.4], "shear_modulus_bounds_GPa": [45.8, 46.6], "universal_anisotropy_index": 0.1, "bulk_over_shear_modulus": 1.37, "young_moduli_along_x_y_z_GPa": [133, 133, 102], "linear_compressibilities_along_x_y_z_per_TPa": [4.89, 4.89, 6.08], "longitudinal_sound_speed_km_per_s": 6.42, "transverse_sound_speed_km_per_s": 3.91, "mean_sound_speed_km_per_s": 4.32, "debye_temperature_K": 458, "minimum_lattice_thermal_conductivity_W_per_m_K": 1.0}, "ground_state": {"method": "r²SCAN", "program": "dft", "energy_above_hull_meV_per_atom": 1, "magnetic_order": "none"}, "run_times": {"this_property": ["r²SCAN relaxation in a fixed cell for the elastic constants, 2 runs (7 atoms, 147 k-points, 4 steps): 15 to 21 s each on 16 vCPUs (AMD EPYC).", "r²SCAN relaxation in a fixed cell for the elastic constants, 3 runs (7 atoms, 147 k-points): from 10 s (1 step) to 40 s (5 steps) on 4 vCPUs (AMD EPYC), summing to 74 s.", "Together these used 15 vCPU-minutes."]}}